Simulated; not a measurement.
{"material": "amorphous B₇₀Si₁₆Al₁₄ oxide", "nominal_atomic_percent": {"Al": 5.43, "B": 27.13, "O": 61.24, "Si": 6.2}, "how_its_cells_were_made": "The learned potential PET-MAD-S 1.6 cooled 6 melts of about 98 atoms (starting temperature 3200 to 3800 K) at 87 to 100 K/ps, with its pressure corrected to DFT's, to 45% of their starting temperature, and then to 300 K in a few ps. VASP, in r²SCAN+rVV10 without spin, then relaxed each glass's atoms and volume at 0 K. Springs kept the hot anions from pairing. So fast a quench leaves more disorder than a real glass has, and the composition may really crystallise or unmix.", "cell": "Number 5 of 6. One cell's values scatter about the glass's.", "atoms_in_the_cell": {"Al": 6, "B": 26, "O": 60, "Si": 6}, "structure": {"method": "A learned potential's quench, last relaxed in r²SCAN+rVV10 by our DFT code.", "cubic_cell_side_angstrom": 11.136, "positions_angstrom": {"Al": [[8.08, 7.39, 10.84], [1.21, 8.7, 10.28], [2.14, 9.61, 6.2], [3.18, 2.69, 6.06], [7.49, 6.55, 2.34], [0.5, 8.42, 4.39]], "B": [[3.81, 6.08, 8.74], [0.06, 3.91, 10.44], [4.15, 5.18, 10.88], [2.3, 5.37, 6.91], [5.98, 3.09, 5.07], [7.12, 4.71, 0.24], [0.81, 6.09, 0.28], [1.55, 4.09, 4.72], [5.44, 7.09, 10.14], [5.5, 1.83, 3.03], [2.16, 10.38, 3.3], [2.94, 10.05, 0.93], [0.66, 2.12, 1.14], [10.77, 3.17, 7.93], [8.9, 7.07, 8.09], [10.44, 4.65, 5.88], [5.14, 3.48, 1.2], [4.63, 8.36, 5.99], [0.6, 0.27, 10.53], [9.46, 9.11, 3.97], [6.75, 7.34, 6.69], [1.79, 1.8, 3.47], [7.73, 5.1, 9.0], [9.83, 9.61, 10.98], [6.98, 4.86, 6.54], [9.3, 6.52, 4.52]], "O": [[2.35, 4.29, 6.08], [3.74, 9.17, 6.58], [4.84, 2.39, 1.96], [10.23, 4.14, 7.14], [1.47, 5.54, 1.34], [9.31, 8.55, 10.36], [1.99, 9.55, 4.39], [8.68, 6.07, 3.45], [8.27, 9.54, 3.44], [7.97, 8.03, 1.44], [3.36, 5.26, 9.76], [7.83, 5.79, 0.71], [6.27, 2.6, 3.83], [1.19, 0.77, 9.44], [4.28, 7.54, 4.94], [6.95, 3.85, 5.66], [1.32, 10.86, 6.99], [7.53, 4.63, 7.77], [6.72, 10.39, 1.48], [6.46, 6.08, 6.23], [11.07, 10.11, 10.44], [8.48, 6.27, 9.24], [1.1, 5.95, 7.13], [4.11, 4.06, 0.51], [4.75, 7.04, 8.94], [1.08, 2.31, 2.44], [7.17, 4.41, 10.04], [9.63, 7.89, 4.69], [3.44, 5.83, 7.46], [5.92, 6.62, 2.98], [4.94, 9.05, 2.95], [7.95, 7.59, 7.3], [0.22, 3.2, 0.47], [2.18, 4.84, 3.74], [0.86, 8.3, 6.16], [9.31, 10.23, 0.95], [5.06, 6.18, 11.14], [1.44, 8.17, 8.65], [2.16, 9.84, 2.07], [2.03, 2.61, 4.59], [0.15, 2.04, 7.38], [0.62, 0.84, 0.62], [2.35, 0.57, 3.57], [10.61, 9.74, 3.81], [0.17, 4.19, 4.95], [2.75, 1.85, 7.49], [0.69, 7.43, 0.15], [4.81, 2.83, 5.67], [10.76, 3.29, 9.31], [0.81, 7.05, 3.44], [0.25, 5.26, 10.45], [6.51, 7.84, 10.27], [10.19, 7.31, 7.94], [3.34, 6.91, 2.59], [5.93, 8.38, 6.46], [5.34, 0.5, 3.27], [2.53, 9.62, 10.87], [6.44, 3.92, 1.11], [4.16, 10.66, 1.06], [9.64, 5.73, 5.6]], "Si": [[8.07, 9.62, 1.84], [0.59, 7.44, 7.53], [4.64, 7.49, 3.36], [5.26, 10.42, 2.19], [1.38, 1.07, 7.83], [1.93, 6.11, 2.79]]}}, "density": {"method": "The volume that VASP's r²SCAN+rVV10 gave after the learned potential's quench.", "known_error": "It was 4% from the measured density (root mean square) in 45 oxide glasses and dense films.", "caution": "Some of these results are doubtful; see the notes after them.", "g_per_cm3": 1.89, "notes_on_the_results": {"caution": ["In this cell, 11% of the volume lies over 2.2 Å from any atom, where another cell of this glass has 2%. Such holes can put the density, the conductivity and the dielectric constants far under a dense film's."]}}, "thermal_conductivity": {"method": "Calculated by the harmonic theory of Allen and Feldman, in r²SCAN+rVV10 without spin, by our plane-wave PAW DFT code. That relaxed the cell's atoms again at its volume, to 0.003 eV/Å, and found its force constants by perturbation theory, at 500 eV and Γ. They were interpolated to 4×4×4 wavevectors, with the long-ranged forces of the Born charges. A mode's diffusivity sums its couplings to the others by the heat flux, and we gave that sum's delta function a Gaussian's standard deviation of 2 meV, which is four spacings of the lower half of the modes. The modes have Bose–Einstein statistics, and the structure is frozen at every temperature. Anharmonicity, the long free paths of sound waves, any electrons' heat and a film's interfaces are left out.", "known_error": "It usually reads low, and it failed its check on films. For about 55 bulk oxide glasses at room temperature, it gave a median 0.8 of the measured value, and 0.65 to 1.1 for eight in ten. About a quarter of those were measured as diffusivities, which we multiplied by our own heat capacities. For 19 oxide and nitride films the median was 0.8 too, but that range was 0.5 to 1.6, and it predicted the changes between one laboratory's films no better than assuming none. In–Zn and In–Ga–Zn oxides read 0.45 to 0.75, and no oxide of Hf or Zr could be checked. Other temperatures are nearly unchecked, and the cold values can be much lower still, as Si₃N₄'s was at 100 K.", "at_300_k_w_per_m_k": 0.692, "along_x_y_and_z_at_300_k_w_per_m_k": [0.597, 0.638, 0.842], "by_temperature_w_per_m_k": {"100 K": 0.335, "150 K": 0.458, "200 K": 0.553, "250 K": 0.629, "300 K": 0.692, "400 K": 0.791, "500 K": 0.862, "600 K": 0.914}}, "dielectric_response": {"method": "Perturbation theory in r²SCAN+rVV10 by our DFT code, on a shifted 2×2×2 mesh, with the ions' part from the harmonic modes at Γ. One soft mode can dominate that part in a cell.", "known_error": "These weren't themselves checked against measurements. In 356 oxide cells both constants were a median 2% above those of a method in VASP, whose static constant erred by about 25% against measured oxides. That one was 1.6 to 1.8 times too high for five of nine films with much La or Zr, and only 0.4 to 0.6 of the four highest measured constants, those of Nb₂O₅, SrTa₂O₆, LaLuO₃ and a bismuth borate.", "electronic_dielectric_constant": 2.1, "static_dielectric_constant": 3.67, "mean_born_charges_e": {"Al": 2.66, "B": 2.25, "O": -1.56, "Si": 3.21}}, "run_times": ["r²SCAN+rVV10 relaxation, perturbation theory with a field and Allen–Feldman sums in our DFT code (98 atoms): 521 s on 16 vCPUs (AMD EPYC)."]}